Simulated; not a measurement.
{"formula": "CsRbBe2Br6", "space_group": "C2/c", "property": "effective masses", "method": {"name": "r²SCAN+rVV10 without spin–orbit coupling or phonons, as the bare bands' conductivity masses, averaged over each edge's carriers at 300 K", "program": "The DFT code and BoltzTraP2 26.3.1", "known_error": "We have no test on bands as narrow as its holes', whose masses depend strongly on the functional, and whose real carriers often hop as small polarons, while in our tests the electrons' masses of 12 semiconductors were 8% off HSE06's."}, "notes": ["A carrier's mass is the harmonic mean over directions.", "The distance to the next band is the least at one k-point, among the states within 0.1 eV of the edge.", "Coordinates of k are in the reciprocal axes of the conventional cell.", "The remaining notes are on the crystal's structure and ground state.", "The gap of a halide in r²SCAN+rVV10 is typically 25 to 35% too narrow, by our tests."], "values": {"electron_mass_mₑ": 0.43, "electron_masses_by_direction_mₑ": {"at 13° from [10−1]": 0.4, "across that direction": 0.45}, "electron_density_of_states_mass_mₑ": 0.43, "effective_density_of_conduction_states_at_300_K_per_cm3": 7e+18, "conduction_bottom_at": "Γ", "distance_to_the_next_conduction_band_eV": 0.35, "hole_mass_mₑ": 4.1, "hole_masses_by_direction_mₑ": {"along [101]": 2.6, "along b": 3.2, "at 15° from [10−1]": 36}, "hole_density_of_states_mass_mₑ": 6.3, "effective_density_of_valence_states_at_300_K_per_cm3": 3.9e+20, "valence_top_at": "near k = (0.7, 0, −0.66)", "distance_to_the_next_valence_band_eV": 0.01}, "structure": {"cell": {"a": 12.604, "b": 12.805, "c": 9.969, "beta": 113.35}, "sites": [["Cs", "4e", 0, 0.1434, 0.25], ["Rb", "4e", 0, 0.6061, 0.25], ["Be", "8f", 0.2462, 0.1081, 0.6838], ["Br", "8f", 0.0993, 0.3914, 0.133], ["Br", "8f", 0.1597, 0.2487, 0.6175], ["Br", "8f", 0.1859, 0.0279, 0.0642]], "relaxed_in": "r²SCAN+rVV10", "starting_structure": "a calculated one from the Alexandria database"}, "ground_state": {"method": "r²SCAN+rVV10", "program": "dft", "energy_above_hull_meV_per_atom": 71, "magnetic_order": "none"}, "run_times": {"this_property": ["r²SCAN+rVV10 single point with band energies, 6 runs (20 atoms, 12 k-points): from 8 s (bands at 12 k-points) to 77 s (bands at 320 k-points) on 16 vCPUs (Intel Xeon), summing to 4.1 min.", "r²SCAN+rVV10 single point with band energies (20 atoms, 12 k-points, bands at 1 k-point): 9 s on 4 vCPUs (Intel Xeon).", "BoltzTraP2, band interpolation and Boltzmann transport (20 atoms, 11 bands, 506 irreducible k-points): 18 s on 4 vCPUs (AMD EPYC).", "Together these used 67 vCPU-minutes."]}}